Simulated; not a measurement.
{"material": "amorphous SiO₂/largely crystalline HfO₂ with an oxide layer of Te", "family": "dipole layers between amorphous silica and largely crystalline hafnia", "design": {"dopant": "Te", "codopant": null, "share": 50}, "added_cations_1e14_per_cm2": {"Te": 7.26}, "method": "Learned potentials made this structure. NEP89 quenched the two films, and PET-MAD relaxed them, and then, with every mass set to 25 u, melted the middle of the stack at 5000 K, held it at 3200 K for 4.5 ps, cooled it to 1400 K in 9 ps and then to 100 K, and relaxed it. r²SCAN at 500 eV (PAW, Γ point, dipole correction) then relaxed it for up to 12 steps, towards 0.12 eV/Å. Atoms tagged 0 stayed where the potentials put them, and those tagged 2 moved as one body. The undoped stacks' and crystalline oxides' values were calculated beforehand in the DFT code, with the same PAW files. A threshold shift is the vacuum step of a blank, which is the same stack with a layer of HfO₂, less this stack's.", "check_against_measurements": "This method missed its check: for six elements, differences between mean shifts were 0.32 V off, where 0.25 was allowed and predicting no change gives 0.44. That supports a large change's direction, and not its size. The other quantities are unchecked. No measured shift was compared for Te.", "limits": "There is no silicon channel, gate metal or fixed charge, and the layer was put at the interface by hand. The potentials have no explicit long-range electrostatics. PET-MAD's energies favour large dipoles more than r²SCAN's do, so it probably exaggerates differences between layers. The slab's free faces can set its gap. The melt's height is fixed by an assumed volume for each oxide, which the added thickness mostly repeats.", "note": "This is one small glass. Its step scatters from glass to glass by 0.6 to 1.2 V, depending on the layer, so only the mean of many is a prediction. A state's shares are as the DFT code divides it among the atoms, and another division would give other shares.", "zero_of_the_shifts": "The blank only adds HfO₂ to HfO₂, which should shift nothing, yet its vacuum step lies 0.26 ± 0.05 V from that of the stack with no layer, for an unknown cause. So the zero of these shifts is unsure by about that much, and those from the blank were mostly more negative than the measured ones.", "threshold_shift_of_all_cells_V": {"mean": -0.907, "standard_error": 0.072, "cells": 128, "mean_from_the_stack_with_no_layer": -0.642}, "r2SCAN": {"vacuum_step_hafnia_less_silica_eV": -0.048, "slab_gap_eV": 2.734, "highest_filled_state_shares": {"Si": 0.02, "O": 0.93, "Hf": 0.03, "Te": 0.02}, "lowest_empty_state_shares": {"Si": 0.01, "O": 0.42, "Hf": 0.02, "Te": 0.54}, "threshold_shift_V": -1.371, "largest_force_left_eV_per_angstrom": 0.105, "dopants": {"Te": {"effective_coordination_number": 3.16, "oxygen_bond_angstrom": 1.912, "share_of_its_oxygens_on_Si": 0.5, "share_of_its_oxygens_on_Hf": 0.33}}, "Si_O_Si_bridges": 39, "oxygens_on_one_Si": 20, "O_O_bonds": 0}, "structure_from_the_learned_potentials": {"cell_angstrom": [10.5, 10.5, 30.0], "elements": "Si O O Si Si Si Si O O Si Si O Si O O O O O O Si O O Si O O O O Si O Si O Si O O O O O O Si O O O Si O Si O Si Si O Si O Si Si O O Si O O O O O O O Si O Si O O O O O O O O O Hf Hf Hf O O O Hf O Hf O Hf O Hf Hf Hf O O O Hf O O Hf Hf O O Hf Hf O O O Hf O O Hf O O Hf O O O O O Hf Hf O O Hf O O Hf O O Hf Hf O O O O O O O O O O O Hf O O O O O O O Te O O Te O O O Te O O Te O O O Te O Te Te Te O", "tags": "000110000011010101110110011001011111011101001111100011011110010010101010121212222212222122112112112121211122111211212122112212222111211211211122111111111111111111111111", "positions_angstrom": [[0.76, 0.581, 5.906], [4.452, 4.374, 8.072], [8.65, 3.185, 6.795], [7.956, 0.615, 17.655], [8.997, 4.435, 10.523], [4.683, 7.5, 6.605], [5.706, 1.906, 5.998], [0.191, 9.733, 6.612], [2.17, 0.05, 5.253], [8.631, 1.666, 6.206], [6.992, 6.786, 10.706], [3.704, 9.052, 10.193], [9.533, 9.768, 7.755], [10.495, 8.147, 16.303], [4.379, 6.017, 5.992], [1.205, 2.716, 13.205], [1.183, 1.844, 6.831], [2.965, 8.122, 12.425], [10.34, 4.165, 11.431], [8.253, 1.798, 11.705], [5.341, 3.475, 5.734], [5.786, 10.282, 9.394], [6.062, 5.464, 19.941], [3.704, 10.429, 7.508], [3.813, 7.754, 7.961], [1.768, 10.238, 11.119], [8.329, 5.854, 11.029], [9.352, 4.511, 7.399], [2.787, 3.875, 6.095], [4.193, 5.483, 11.143], [4.206, 8.718, 5.615], [9.7, 6.973, 15.48], [10.198, 9.923, 9.255], [3.013, 10.454, 13.3], [7.682, 3.377, 18.786], [7.317, 0.554, 11.328], [7.197, 1.58, 5.455], [6.895, 8.383, 11.064], [3.625, 3.379, 9.115], [5.729, 5.961, 11.284], [8.646, 0.603, 7.448], [3.923, 3.985, 10.585], [1.56, 3.396, 7.042], [2.054, 3.38, 8.588], [3.07, 7.824, 9.398], [8.271, 3.225, 15.99], [9.718, 8.702, 13.2], [3.286, 9.634, 11.74], [1.443, 8.06, 9.563], [7.62, 7.162, 7.754], [9.89, 1.242, 5.212], [4.726, 0.668, 8.538], [6.215, 9.9, 10.934], [8.129, 2.175, 13.306], [8.622, 8.436, 7.751], [0.651, 9.251, 10.395], [6.941, 6.716, 9.115], [3.914, 1.791, 9.4], [3.582, 5.474, 12.649], [9.582, 4.357, 8.995], [0.354, 4.46, 6.763], [8.262, 9.16, 13.616], [4.675, 0.869, 5.278], [4.265, 4.461, 6.447], [10.227, 8.658, 11.639], [3.661, 10.243, 5.883], [3.342, 6.407, 10.136], [8.454, 5.859, 7.17], [0.32, 9.665, 14.012], [5.608, 1.663, 7.615], [7.993, 3.167, 10.828], [6.298, 7.531, 6.867], [10.175, 10.03, 19.357], [6.564, 1.573, 24.785], [10.248, 1.586, 15.154], [5.126, 1.572, 23.259], [5.981, 2.203, 19.314], [10.381, 5.067, 23.255], [6.238, 10.32, 22.972], [9.008, 5.066, 24.723], [3.712, 6.827, 22.78], [10.376, 1.571, 23.256], [4.962, 6.72, 19.251], [5.123, 8.573, 23.265], [3.71, 10.325, 22.777], [7.711, 10.32, 24.357], [8.97, 3.311, 22.772], [3.534, 6.852, 20.67], [7.714, 6.819, 24.358], [7.714, 3.316, 24.355], [6.236, 8.385, 17.157], [10.12, 5.027, 21.053], [3.752, 8.577, 24.737], [1.059, 5.221, 19.258], [4.913, 8.627, 21.054], [8.964, 6.821, 22.773], [3.587, 10.285, 20.606], [8.642, 10.324, 20.654], [1.312, 8.572, 24.784], [9.992, 1.605, 20.973], [2.461, 6.821, 24.362], [8.818, 3.377, 20.55], [6.247, 3.32, 22.964], [9.855, 4.232, 18.476], [8.222, 10.193, 16.242], [3.135, 3.026, 20.634], [0.997, 3.319, 22.964], [6.569, 5.067, 24.785], [3.57, 0.695, 17.454], [6.533, 1.394, 17.553], [7.594, 8.531, 20.766], [2.463, 3.319, 24.358], [1.581, 1.709, 17.345], [2.167, 4.62, 17.588], [0.99, 6.821, 22.971], [2.366, 8.641, 20.985], [0.988, 10.322, 22.971], [8.753, 6.769, 20.675], [2.459, 10.322, 24.361], [9.004, 8.571, 24.728], [2.17, 1.26, 20.888], [0.918, 8.471, 19.617], [3.754, 1.572, 24.734], [3.719, 3.318, 22.776], [6.147, 8.468, 19.216], [6.239, 6.822, 22.974], [1.317, 5.069, 24.784], [10.375, 8.572, 23.257], [5.13, 5.069, 23.261], [10.118, 8.441, 21.209], [5.394, 4.105, 19.283], [7.492, 4.933, 20.896], [8.96, 10.322, 22.77], [2.179, 6.952, 19.08], [7.614, 10.017, 18.838], [6.564, 8.57, 24.788], [7.5, 1.633, 20.607], [5.052, 5.444, 21.259], [1.312, 1.575, 24.786], [4.749, 10.074, 18.884], [0.716, 1.292, 19.222], [2.161, 10.213, 18.817], [3.758, 5.07, 24.73], [9.004, 1.566, 24.73], [2.278, 6.802, 14.787], [4.677, 10.469, 15.815], [4.817, 1.592, 21.099], [3.872, 2.086, 18.877], [7.002, 8.833, 15.489], [9.323, 1.387, 18.012], [9.828, 1.378, 11.446], [8.358, 4.613, 17.374], [3.708, 2.449, 16.184], [10.145, 6.873, 19.191], [9.995, 7.191, 13.862], [2.002, 6.542, 13.022], [4.942, 10.05, 11.933], [9.892, 5.471, 16.006], [0.913, 2.495, 11.437], [2.534, 5.034, 20.726], [8.093, 7.268, 15.694], [1.308, 3.19, 19.659], [0.199, 10.083, 15.871], [7.252, 6.522, 19.224], [9.45, 3.075, 14.433], [3.615, 9.352, 14.713], [2.055, 3.3, 16.285], [2.232, 9.94, 15.963]]}, "structure_after_r2SCAN": {"cell_angstrom": [10.5, 10.5, 30.0], "elements": "Si O O Si Si Si Si O O Si Si O Si O O O O O O Si O O Si O O O O Si O Si O Si O O O O O O Si O O O Si O Si O Si Si O Si O Si Si O O Si O O O O O O O Si O Si O O O O O O O O O Hf Hf Hf O O O Hf O Hf O Hf O Hf Hf Hf O O O Hf O O Hf Hf O O Hf Hf O O O Hf O O Hf O O Hf O O O O O Hf Hf O O Hf O O Hf O O Hf Hf O O O O O O O O O O O Hf O O O O O O O Te O O Te O O O Te O O Te O O O Te O Te Te Te O", "tags": "000110000011010101110110011001011111011101001111100011011110010010101010121212222212222122112112112121211122111211212122112212222111211211211122111111111111111111111111", "positions_angstrom": [[0.76, 0.581, 5.906], [4.452, 4.374, 8.072], [8.65, 3.185, 6.795], [7.772, 1.014, 17.438], [8.978, 4.442, 10.514], [4.683, 7.5, 6.605], [5.706, 1.906, 5.998], [0.191, 9.733, 6.612], [2.17, 0.05, 5.253], [8.631, 1.666, 6.206], [6.973, 6.794, 10.698], [3.727, 8.954, 10.234], [9.533, 9.768, 7.755], [10.48, 8.495, 16.224], [4.379, 6.017, 5.992], [1.396, 2.906, 13.134], [1.183, 1.844, 6.831], [2.846, 8.173, 12.504], [10.308, 4.186, 11.432], [8.181, 1.849, 11.732], [5.341, 3.475, 5.734], [5.759, 10.268, 9.396], [5.904, 5.885, 19.739], [3.704, 10.429, 7.508], [3.813, 7.754, 7.961], [1.815, 10.261, 11.02], [8.299, 5.852, 11.028], [9.352, 4.511, 7.399], [2.787, 3.875, 6.095], [4.155, 5.488, 11.134], [4.206, 8.718, 5.615], [9.648, 7.308, 15.455], [10.203, 9.974, 9.229], [2.988, 10.563, 13.189], [7.538, 3.725, 18.601], [7.274, 0.599, 11.309], [7.197, 1.58, 5.455], [6.907, 8.393, 11.034], [3.625, 3.378, 9.12], [5.684, 5.996, 11.258], [8.646, 0.603, 7.448], [3.934, 3.978, 10.585], [1.56, 3.396, 7.042], [2.054, 3.38, 8.588], [3.047, 7.796, 9.387], [8.08, 3.577, 15.832], [9.673, 8.937, 13.128], [3.274, 9.621, 11.728], [1.43, 8.084, 9.511], [7.62, 7.162, 7.754], [9.89, 1.242, 5.212], [4.726, 0.668, 8.538], [6.21, 9.904, 10.942], [7.897, 2.348, 13.286], [8.622, 8.436, 7.751], [0.67, 9.294, 10.351], [6.941, 6.706, 9.106], [3.911, 1.79, 9.39], [3.528, 5.524, 12.623], [9.582, 4.357, 8.995], [0.354, 4.46, 6.763], [8.19, 9.375, 13.467], [4.675, 0.869, 5.278], [4.265, 4.461, 6.447], [10.226, 8.774, 11.59], [3.661, 10.243, 5.883], [3.267, 6.361, 10.103], [8.454, 5.859, 7.17], [0.207, 9.968, 13.933], [5.608, 1.663, 7.615], [7.975, 3.171, 10.769], [6.298, 7.531, 6.867], [10.04, 10.479, 19.18], [6.399, 1.999, 24.589], [10.134, 1.888, 14.937], [4.961, 1.998, 23.064], [5.82, 2.607, 19.137], [10.216, 5.493, 23.059], [6.073, 10.746, 22.777], [8.844, 5.492, 24.528], [3.547, 7.253, 22.584], [10.211, 1.997, 23.061], [4.81, 7.149, 19.051], [4.958, 8.999, 23.069], [3.545, 10.751, 22.581], [7.546, 10.746, 24.162], [8.805, 3.737, 22.576], [3.38, 7.278, 20.471], [7.549, 7.245, 24.162], [7.549, 3.742, 24.16], [6.071, 8.757, 16.973], [9.962, 5.458, 20.87], [3.587, 9.003, 24.541], [0.91, 5.643, 19.074], [4.754, 9.048, 20.85], [8.799, 7.247, 22.577], [3.425, 10.715, 20.426], [8.489, 10.761, 20.462], [1.147, 8.998, 24.589], [9.825, 2.041, 20.761], [2.296, 7.247, 24.166], [8.674, 3.806, 20.387], [6.082, 3.746, 22.768], [9.669, 4.621, 18.362], [8.03, 10.575, 16.024], [2.963, 3.456, 20.472], [0.832, 3.745, 22.768], [6.404, 5.494, 24.589], [3.442, 1.16, 17.283], [6.347, 1.795, 17.354], [7.44, 8.958, 20.572], [2.298, 3.745, 24.163], [1.428, 2.179, 17.138], [2.031, 5.023, 17.433], [0.825, 7.247, 22.776], [2.206, 9.069, 20.775], [0.823, 10.748, 22.775], [8.603, 7.195, 20.484], [2.294, 10.748, 24.165], [8.839, 8.997, 24.532], [2.004, 1.68, 20.694], [0.759, 8.895, 19.413], [3.589, 1.998, 24.538], [3.554, 3.744, 22.58], [5.994, 8.898, 19.051], [6.074, 7.248, 22.778], [1.152, 5.495, 24.589], [10.21, 8.998, 23.061], [4.965, 5.495, 23.065], [9.964, 8.852, 21.0], [5.263, 4.52, 19.075], [7.334, 5.346, 20.684], [8.795, 10.748, 22.575], [2.03, 7.375, 18.887], [7.472, 10.422, 18.629], [6.399, 8.996, 24.592], [7.332, 2.024, 20.423], [4.893, 5.864, 21.054], [1.146, 2.001, 24.59], [4.626, 10.54, 18.712], [0.582, 1.733, 19.018], [2.032, 10.665, 18.609], [3.593, 5.496, 24.534], [8.839, 1.992, 24.534], [2.13, 6.581, 14.751], [4.527, 10.789, 15.656], [4.647, 2.022, 20.908], [3.706, 2.533, 18.702], [6.885, 9.132, 15.335], [9.158, 1.769, 17.742], [9.778, 1.446, 11.653], [8.192, 4.983, 17.246], [3.591, 2.902, 16.024], [9.989, 7.286, 18.991], [9.968, 7.46, 13.836], [1.917, 6.532, 12.974], [4.939, 10.009, 11.942], [9.768, 5.792, 15.975], [0.894, 2.531, 11.461], [2.372, 5.469, 20.537], [8.045, 7.653, 15.653], [1.141, 3.622, 19.504], [0.045, 10.457, 15.768], [7.106, 6.942, 19.029], [9.204, 3.332, 14.322], [3.434, 9.605, 14.733], [1.943, 3.755, 16.093], [2.047, 10.416, 15.826]]}, "run_times": ["melt and quench of 2 cells with the learned potential PET-MAD, 64 runs (168 atoms): 2,813 to 6,024 s each on 4 vCPUs (AMD EPYC, Intel Xeon).", "r²SCAN relaxation, 128 runs (168 atoms): 122 to 810 s each on 16 vCPUs (AMD EPYC, Intel Xeon).", "HSE06 single point, 4 runs (168 atoms): 427 to 714 s each on 16 vCPUs (AMD EPYC, Intel Xeon)."]}